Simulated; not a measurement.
{"formula": "Gd2Ge2O7", "space_group": "P4_12_12", "property": "effective masses", "method": {"name": "r²SCAN without spin–orbit coupling or phonons, as the bare bands' conductivity masses, averaged over each edge's carriers at 300 K", "program": "The DFT code and BoltzTraP2 26.3.1", "known_error": "We have no test on magnets or on bands as narrow as its holes', whose masses depend strongly on the functional, and whose real carriers often hop as small polarons."}, "notes": ["A carrier's mass is the harmonic mean over directions.", "The distance to the next band is the least at one k-point, among the states within 0.1 eV of the edge.", "Spin–orbit coupling on its heavy atoms can change the masses markedly.", "The moments are held in their order, which a real crystal may have lost at 300 K. Another order, even of nearly the same energy, can halve or double a heavy mass.", "The remaining notes are on the crystal's structure and ground state.", "The gap in r²SCAN is typically 20 to 30% too narrow, by our tests.", "r²SCAN can choose the wrong magnetic order, or give one to a crystal that really has none."], "caution": "The crystal's structure or ground state is in some doubt; see the notes after the results.", "structure": {"cell": {"a": 6.889, "c": 12.548}, "sites": [["Gd", "8b", 0.1227, 0.3501, 0.1152], ["Ge", "8b", 0.0985, 0.1549, 0.629], ["O", "4a", 0.8038, 0.8038, 0], ["O", "8b", 0.0276, 0.0756, 0.8752], ["O", "8b", 0.0607, 0.6615, 0.1777], ["O", "8b", 0.143, 0.3105, 0.2959]], "relaxed_in": "r²SCAN", "starting_structure": "a calculated one from the Open Quantum Materials Database"}, "values": {"electron_mass_mₑ": 0.49, "electron_masses_by_direction_mₑ": {"in the ab plane": 0.56, "along c": 0.4}, "electron_density_of_states_mass_mₑ": 0.49, "effective_density_of_conduction_states_at_300_K_per_cm3": 8.5e+18, "conduction_bottom_at": "Γ", "distance_to_the_next_conduction_band_of_its_spin_eV": 0.58, "hole_mass_mₑ": 8.2, "hole_masses_by_direction_mₑ": {"in the ab plane": 6.8, "along c": 15}, "hole_density_of_states_mass_mₑ": 10, "effective_density_of_valence_states_at_300_K_per_cm3": 8.5e+20, "valence_top_at": "Γ", "distance_to_the_next_valence_band_of_its_spin_eV": 0.0}, "ground_state": {"method": "r²SCAN", "program": "dft", "energy_above_hull_meV_per_atom": 0, "magnetic_order": "antiferromagnetic", "kind_of_order_is_decided_in_this_method": false}, "notes_on_the_results": {"notes": ["The remaining notes are on the crystal's structure and ground state.", "The magnetic order is undecided, since the lowest states are too close to rank with confidence."]}, "run_times": {"this_property": ["r²SCAN single point with band energies, 8 runs (44 atoms, 64 k-points, spin-polarised): from 81 s (bands at 27 k-points) to 6.3 min (bands at 160 k-points) on 16 vCPUs (AMD EPYC), summing to 34 min.", "BoltzTraP2, band interpolation and Boltzmann transport (44 atoms, 36 bands, 307 irreducible k-points): 16 s on 4 vCPUs (AMD EPYC).", "Together these used 9.2 vCPU-hours."]}}